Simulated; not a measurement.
{"formula": "Ca2Pd6As", "space_group": "C2/m", "property": "orbital make-up of the electronic states", "method": {"name": "r²SCAN, with Löwdin's projections of the states", "program": "our DFT code", "known_error": "In our tests on 61 crystals, our DFT code and VASP agreed within 0.05 eV on a centre and 1 point on a share nine times in ten, but another choice of orbitals often changes a share by 10 to 60% of itself, and typically moves a centre by 0.1 eV, or by 0.3 for an early metal's d and 0.7 for a metal's p."}, "notes": ["Our DFT code projects the states on free atoms' orbitals, made orthogonal by Löwdin's method, and our own script averages over energy, so counts and shares are approximate.", "A shell's centre is the mean energy of the middle 80% of its filled states, over all its element's atoms, and its marks are the means around their 10% and 90% points. Its count includes its share of the bonds, so a formally empty shell has one too.", "Energies are from the Fermi level, and states are counted down to −12 eV, or −17 for As 4s and As 4p. A shell may have gaps between its marks, so its centre is a mean and needn't be a level. Weight in a distant band can pull a mark far out, and the centre too.", "Densities of states are of both spins, and are converged to about 5%, except beside narrow peaks and in dips. Those at the Fermi level are averaged over about 0.1 eV, so beside a steep edge they take in its tail.", "The rest of the states lies in shells that aren't named, such as most elements' outer s, or in no orbital, as between the atoms. Most metals' empty p shells aren't projected on, so their neighbours' counts and shares take in part of that weight.", "The empty d shell of Ca is projected on for the shares, and not for the counts.", "The d shell of Ca is wide enough to take in part of the neighbours' states, so its weight at the Fermi level can be too high."], "values": {"filled_shells": {"Pd 4d": {"electrons_per_atom": 9.4, "centre_eV": -2.9, "lower_mark_eV": -4.5, "upper_mark_eV": -1.4}, "As 4s": {"electrons_per_atom": 1.6, "centre_eV": -12.22, "lower_mark_eV": -12.6, "upper_mark_eV": -5.3}, "As 4p": {"electrons_per_atom": 3.6, "centre_eV": -4.81, "lower_mark_eV": -6.3, "upper_mark_eV": -1.0}}, "states_at_the_fermi_level_per_eV_per_atom": 0.43, "mean_states_per_eV_per_atom_in_ranges_from_the_fermi_level": {"−1.5 to 0 eV": 0.68, "−0.3 to 0 eV": 0.37, "0 to 0.3 eV": 0.45, "0 to 1.5 eV": 0.35}, "shares_at_the_fermi_level_percent": {"Pd 4d": 43, "As 4p": 17, "Ca 3d": 10, "As 4s": 2, "the rest": 28}, "states_at_the_fermi_level_per_eV_per_atom_of_its_element": {"Ca 3d": 0.19, "Pd 4d": 0.28, "As 4s": 0.076, "As 4p": 0.65}}, "structure": {"cell": {"a": 9.865, "b": 5.661, "c": 6.014, "beta": 105.14}, "sites": [["Ca", "4i", 0.3605, 0, 0.1653], ["Pd", "4i", 0.1197, 0, 0.6947], ["Pd", "8j", 0.1379, 0.257, 0.3097], ["As", "2a", 0, 0, 0]], "relaxed_in": "r²SCAN", "starting_structure": "a calculated one from the Alexandria database"}, "ground_state": {"method": "r²SCAN", "program": "our DFT code", "energy_above_hull_meV_per_atom": 60, "magnetic_order": "none"}, "notes_on_the_results": {"notes": ["Within 1.5 eV of the Fermi level the density of states, per eV and atom and averaged over about 0.1 eV, is highest (1.44) at −1.40 eV. Within 1.5 eV of the Fermi level it is lowest (0.18) at +0.80 eV.", "The remaining notes are on the crystal's structure and ground state.", "The crystal lies 60 meV per atom above another structure of this formula, one built by analogy with a form of Ca₂Pd₆Si, in space group R-3m."]}, "run_times": {"this_property": ["Our DFT code, r²SCAN single point with density of states, 2 runs (9 atoms, 384 k-points, 2,352-point k-mesh for the density of states): 42 to 47 s each on 16 vCPUs (AMD EPYC).", "Of these, the runs added for the analysis of the shells (methods run: r²SCAN) used 11 vCPU-minutes.", "Of these, the runs added for the analysis of the Fermi level (methods run: r²SCAN) used 13 vCPU-minutes.", "A calculation may also rest on runs that weren't added for it."]}}